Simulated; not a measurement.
{"formula": "C12H32CuF2N4O4", "space_group": "P-1", "property": "relaxed structure and formation energy", "method": {"name": "r²SCAN+rVV10", "program": "dft", "known_error": "On molecular and organic crystals with hydrogen in our tests, none with a Hubbard U, it put 14 formation energies 0.1 eV per atom below their measured enthalpies, and made volumes 5% too small, on average. Its competing phases and elements may have used any of our builds. Put on one zero, their energies agreed within 0.13 meV per atom in nine of ten, but about one magnetic run in fifty ended in another state."}, "notes": ["The hull is built from a list of measured and predicted phases of these elements, in the same method. Most of those were relaxed by a learned potential and then loosely by DFT, which in a few left the potential's cell as it was.", "In our tests the cohesive energies of 22 transition metals missed by 0.4 eV per atom on average, and a compound carries its elements' errors in proportion.", "The formation energy leaves out zero-point energy, which matters with so much hydrogen, and in our tests those of compounds rich in N–H bonds lay 0.06 to 0.19 eV per atom below their measured enthalpies.", "The cohesive energy is relative to free atoms, and not to free molecules.", "An organic compound can lie far above the hull and still keep, since its bonds change only over high barriers.", "The groups are judged by their atoms' distances, and leave out bonds to metals.", "A label such as N1 counts that element's sites, in the structure's order.", "The formation energy is relative to N₂ molecules, H₂ molecules, fcc Cu, graphite, O₂ molecules and F₂ molecules.", "Our list of phases has no other structure of this formula, so none was compared.", "Without a U, the gap in r²SCAN+rVV10 of a compound with moments on an open d shell can be several times too narrow.", "r²SCAN+rVV10 can choose the wrong magnetic order, or give one to a crystal that really has none."], "caution": "Some of these results are doubtful; see the notes after them.", "structure": {"cell": {"a": 7.008, "b": 7.029, "c": 9.853, "alpha": 108.34, "beta": 93.48, "gamma": 112.21}, "sites": [["N", "2i", 0.0913, 0.8935, 0.1487], ["N", "2i", 0.1383, 0.8462, 0.8586], ["H", "2i", 0.0352, 0.2501, 0.8597], ["H", "2i", 0.0572, 0.2044, 0.482], ["H", "2i", 0.1385, 0.663, 0.6452], ["H", "2i", 0.1463, 0.0264, 0.6541], ["H", "2i", 0.1712, 0.7334, 0.8894], ["H", "2i", 0.1419, 0.5698, 0.2592], ["H", "2i", 0.202, 0.9506, 0.367], ["H", "2i", 0.2105, 0.848, 0.12], ["H", "2i", 0.232, 0.5705, 0.4307], ["H", "2i", 0.2819, 0.9721, 0.8684], ["H", "2i", 0.2969, 0.3196, 0.1367], ["H", "2i", 0.3673, 0.4453, 0.7645], ["H", "2i", 0.3874, 0.6698, 0.0186], ["H", "2i", 0.4369, 0.3291, 0.4392], ["H", "2i", 0.4864, 0.1834, 0.273], ["H", "2i", 0.486, 0.7299, 0.1826], ["Cu", "1a", 0, 0, 0], ["C", "2i", 0.0021, 0.1168, 0.3638], ["C", "2i", 0.0338, 0.7278, 0.7024], ["C", "2i", 0.1682, 0.0425, 0.3042], ["C", "2i", 0.172, 0.4681, 0.3145], ["C", "2i", 0.3419, 0.3997, 0.2573], ["C", "2i", 0.3727, 0.2405, 0.3222], ["O", "2i", 0.4685, 0.4053, 0.7063], ["O", "2i", 0.4633, 0.7956, 0.1119], ["F", "2i", 0.2282, 0.4964, 0.8687]], "relaxed_in": "r²SCAN+rVV10", "before_relaxation": {"source": "a measured one from the Crystallography Open Database", "space_group": "P-1", "cell": {"a": 7.099, "b": 7.132, "c": 10.006, "alpha": 108.57, "beta": 92.23, "gamma": 112.91}, "sites": [["N", "2i", 0.0915, 0.8945, 0.1446], ["N", "2i", 0.1308, 0.8429, 0.8563], ["H", "2i", 0.0163, 0.229, 0.8599], ["H", "2i", 0.0414, 0.1808, 0.4625], ["H", "2i", 0.1215, 0.6743, 0.6493], ["H", "2i", 0.1303, 0.0162, 0.6629], ["H", "2i", 0.1452, 0.7425, 0.8868], ["H", "2i", 0.1531, 0.5528, 0.2667], ["H", "2i", 0.1919, 0.9551, 0.3526], ["H", "2i", 0.1942, 0.8572, 0.1146], ["H", "2i", 0.2267, 0.5533, 0.4166], ["H", "2i", 0.26, 0.941, 0.8608], ["H", "2i", 0.3032, 0.3248, 0.1513], ["H", "2i", 0.386, 0.446, 0.756], ["H", "2i", 0.4, 0.693, 0.0315], ["H", "2i", 0.4292, 0.312, 0.4196], ["H", "2i", 0.4677, 0.1847, 0.2718], ["H", "2i", 0.485, 0.74, 0.164], ["Cu", "1a", 0, 0, 0], ["C", "2i", 0.0009, 0.1114, 0.3589], ["C", "2i", 0.0296, 0.7303, 0.7022], ["C", "2i", 0.1659, 0.0389, 0.2989], ["C", "2i", 0.1768, 0.464, 0.3154], ["C", "2i", 0.3439, 0.3954, 0.2559], ["C", "2i", 0.3702, 0.2358, 0.3181], ["O", "2i", 0.467, 0.4111, 0.7089], ["O", "2i", 0.4675, 0.7932, 0.1078], ["F", "2i", 0.2219, 0.4992, 0.871]]}}, "values": {"formation_energy_eV_per_atom": -0.462, "energy_above_hull_meV_per_atom": 94, "cohesive_energy_eV_per_atom": 4.17, "band_gap_eV": 1.58, "gap_is_direct": false, "least_direct_gap_eV": 2.92, "density_g_per_cm3": 1.58, "volume_Å3_per_atom": 7.59, "magnetic_order": "ferromagnetic", "kind_of_order_is_decided_in_this_method": false, "net_moment_μB_per_formula_unit": 1.0, "covalent_groups_of_non_metals_per_formula_unit": {"C6H14N2O": 2, "H2O": 2}, "dimensions_of_bonding": 0, "is_polar": false, "nearest_neighbours_Å": {"H–O": 0.98, "N–H": 1.03, "H–C": 1.09, "H–F": 1.51, "N–Cu": 2.01}, "neighbours": {"N1 and N2": "2 H at 1.03 to 1.04 Å (106° apart), 1 C at 1.48 Å and 1 Cu at 2.01 Å (C–N–Cu 120°)", "H1": "1 N at 1.04 Å, facing 1 F at 1.72 Å (N–H···F 175°)", "H2, H3, H4, H6, H7, H9, H11, H14 and H15": "1 C at 1.09 to 1.11 Å", "H5": "1 N at 1.03 Å, facing 1 F at 1.81 Å (N–H···F 158°)", "H8 and H10": "1 N at 1.03 Å, facing 1 O at 1.86 to 1.94 Å (N–H···O 167 to 178°)", "H12 and H13": "1 O at 0.99 to 1.00 Å, facing 1 F at 1.51 to 1.60 Å (O–H···F 166 to 172°)", "H16": "1 O at 0.98 Å, facing 1 O at 1.74 Å (O–H···O 174°)", "Cu": "4 N at 2.01 Å [CuN₄ square]", "C1, C4 and C6": "2 H at 1.09 to 1.10 Å (107 to 108° apart) and 2 C at 1.52 to 1.53 Å (C–C–C 112 to 113°)", "C2 and C3": "1 H at 1.10 Å, 1 N at 1.48 Å and 2 C at 1.52 to 1.53 Å", "C5": "1 H at 1.11 Å, 1 O at 1.42 Å and 2 C at 1.52 Å", "O1": "1 H at 1.00 Å and 1 C at 1.42 Å", "O2": "2 H at 0.98 and 0.99 Å (106° apart)", "F": "1 H at 1.51 Å"}, "lowest_mixture_of_other_formulas": [{"formula": "NH3·H2O", "space_group": "Pbca", "share_of_atoms": 0.255, "formation_energy_eV_per_atom": -0.675}, {"formula": "CH4", "space_group": "I-43m", "share_of_atoms": 0.227, "formation_energy_eV_per_atom": -0.258, "structure_is_from": "the Materials Project"}, {"formula": "NH4F", "space_group": "P-43m", "share_of_atoms": 0.218, "formation_energy_eV_per_atom": -0.962, "structure_is_from": "our own calculations"}, {"formula": "C", "share_of_atoms": 0.173}, {"formula": "H2O", "space_group": "R-3", "share_of_atoms": 0.109, "formation_energy_eV_per_atom": -1.067, "structure_is_from": "the Materials Project"}, {"formula": "Cu", "share_of_atoms": 0.018}], "energy_above_that_mixture_meV_per_atom": 94}, "measured": ["Measured at an unlisted temperature: a = 7.099 Å, b = 7.132 Å, c = 10.006 Å, α = 108.57°, β = 92.23° and γ = 112.91° (Fielden et al., Chemical Communications, 2004; COD 7111359). The relaxed volume is 3.9% smaller. In the measured cell, the relaxed fractional coordinates put every atom but H within 0.06 Å of its measured place, and every H within 0.23 Å. A measured place of H is often rough, above all where it was found with X-rays, which hardly see H and put it too near the atom that it is bonded to."], "notes_on_the_results": {"notes": ["DFT reaches this structure both by itself and after a learned potential has taken the relaxation's first steps. No distortion of lower symmetry was looked for, except any that an order of spins or orbitals brings, so the crystal may be unstable against one.", "The strongest bonds, judged by their lengths, form separate CuC₁₂O₂N₄H₂₈ and H₂O groups and single F atoms, and the shortest contact between those is H–F at 1.51 Å. Between atoms other than H it is O–F at 2.51 Å.", "The NH₄F in the mixture lies 11 meV per atom below a measured form, which is in space group P6_3mc (COD 2107259).", "The magnetic order is undecided, since the lowest states are too close to rank with confidence. The spins lie 7.0 Å or more apart and hardly couple, so they would be paramagnetic at all but the lowest temperatures.", "The band gap runs from the top of the valence bands at the zone-boundary point k = (0, 0, 0.5) in the majority spin to the bottom of the conduction bands at the zone-boundary point k = (0, 0.5, −0.5) in the other. The least direct gap within one spin lies at the zone-boundary point k = (0.5, −0.5, 0.5). Here k is in the reciprocal axes of the conventional cell."]}, "run_times": {"relaxation_and_ground_state": ["The learned potential PET-MAD, first guess at the structure, which DFT may not use (55 atoms): 33 s on 4 vCPUs (AMD EPYC).", "r²SCAN+rVV10 single point, 17 runs: from 7 s (55 atoms, 18 k-points, light settings) to 15 s (55 atoms, 24 k-points, spin-polarised) on 16 vCPUs (AMD EPYC), summing to 3.0 min.", "r²SCAN+rVV10 relaxation, 4 runs (spin-polarised): from 22 s (55 atoms, 18 k-points, 8 steps) to 52 s (55 atoms, 24 k-points, 11 steps) on 16 vCPUs (AMD EPYC), summing to 2.7 min.", "r²SCAN+rVV10 single point with band energies, 3 runs (55 atoms, 112 k-points, spin-polarised): from 36 s (bands at 15 k-points) to 56 s (bands at 105 k-points) on 16 vCPUs (AMD EPYC), summing to 2.4 min.", "Together these used 2.2 vCPU-hours."]}}